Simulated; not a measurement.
{"formula": "KCu3Se2", "space_group": "C2/m", "property": "large polarons", "method": {"name": "r²SCAN, by Fröhlich's model and Feynman's solution of it, from the band masses, the Born charges and the vibrations at Γ", "program": "dft", "known_error": "In our tests on six simple semiconductors and halides, the electrons' coupling lay within 20% of the value that follows from measurements in five (listed by Devreese, arXiv:cond-mat/0004497) and was half of it in CuCl (whose measured phonon we took from memory), and holes, edges of d or f bands and compounds of Pb, Bi or Po weren't tested."}, "notes": ["The remaining notes are on the crystal's structure and ground state.", "r²SCAN puts Cu's and Ag's filled d levels too high, so such a compound's gap is typically 0.6 to 1.1 eV too narrow, and can close."], "caution": "Some of these results are doubtful; see the notes after them.", "values": {"electron_frohlich_coupling": null, "electron_polaron_binding_meV": null, "electron_polaron_mass_m_e": null, "hole_frohlich_coupling": null, "hole_polaron_binding_meV": null, "hole_polaron_mass_m_e": null, "mean_longitudinal_polar_phonon_meV": null}, "structure": {"cell": {"a": 15.172, "b": 3.995, "c": 8.4, "beta": 112.23}, "sites": [["K", "4i", 0.1356, 0, 0.0477], ["Cu", "4i", 0.0603, 0, 0.4135], ["Cu", "4i", 0.3106, 0, 0.5527], ["Cu", "4i", 0.4143, 0, 0.3775], ["Se", "4i", 0.1976, 0, 0.6878], ["Se", "4i", 0.4777, 0, 0.7663]], "relaxed_in": "r²SCAN", "starting_structure": "a calculated one from the Open Quantum Materials Database"}, "ground_state": {"method": "r²SCAN", "program": "dft", "energy_above_hull_meV_per_atom": 23, "magnetic_order": "none"}, "notes_on_the_results": {"notes": ["A vibration at Γ is imaginary, at 26i cm⁻¹, so the crystal would distort. That vibration's kinetic energy is 79% Cu and 20% Se. The model can't be solved with that vibration. ε∞, which doesn't depend on the vibrations, is 8.33.", "The remaining notes are on the crystal's structure and ground state.", "Learned potentials relaxed some other structures of this formula and put them higher, and DFT didn't calculate them, so one may still be lower."]}, "run_times": {"this_property": ["r²SCAN DFPT Γ-point phonons, permittivity and Born charges with their ground state (12 atoms, 200 k-points, further k-points of its own for the field's response): 1.7 min on 16 vCPUs (AMD EPYC).", "r²SCAN DFPT Γ-point phonons with their ground state (12 atoms, 756 k-points): 5.3 min on 16 vCPUs (Intel Xeon).", "r²SCAN single point with band energies, 2 runs (12 atoms, 108 k-points): 9 s (bands at 105 k-points) and 21 s (bands at 197 k-points) on 16 vCPUs.", "r²SCAN single point with band energies (12 atoms, 108 k-points, bands at 1 k-point): 23 s on 4 vCPUs (Intel Xeon).", "Together these used 2.0 vCPU-hours."]}}